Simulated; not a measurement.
{"formula": "Cr4RuIr3", "space_group": "I4/mmm", "property": "electric field gradients and quadrupole couplings", "method": {"name": "r²SCAN", "program": "dft", "known_error": "These runs use the DFT code's usual PAW data, as the ground state did."}, "notes": ["The gradients are for atoms at rest. Vzz is the tensor's principal value of largest size. A coupling is the size of eQVzz/h, for the isotope's tabulated quadrupole moment Q (Stone, IAEA, INDC(NDS)-0833, 2021). A site's number counts its element's sites in the structure's order.", "Spin–orbit coupling is left out, which can move the gradients at and beside Ir. In our tests it moved some heavy elements' by next to nothing, and Bi's in Bi₂Se₃ by over half.", "The gradients are those of the magnetic state, whose order, uneven filling of the orbitals or slight distortion can give a site a gradient or an asymmetry that the structure's symmetry forbids. Where it makes a site's atoms differ, the largest is given. An NQR line leaves out the hyperfine field of that order, which would split it.", "The remaining notes are on the crystal's structure and ground state.", "r²SCAN puts the magnetic metals Cr, Fe and Co too low in energy beside many of their compounds, so one that has been made can seem unstable, most of all where that element is among its competing phases.", "r²SCAN can give a metal moments that are too large, or that the real one lacks, and can choose the wrong order.", "r²SCAN's large moments on Cr made several metals' volumes over 5% too large in our tests."], "caution": "Some of these results are doubtful; see the notes after them.", "structure": {"cell": {"a": 3.827, "c": 14.81}, "sites": [["Cr", "8g", 0, 0.5, 0.1249], ["Ru", "2a", 0, 0, 0], ["Ir", "2b", 0, 0, 0.5], ["Ir", "4e", 0, 0, 0.2497]], "relaxed_in": "r²SCAN", "starting_structure": "a calculated one from the Alexandria database"}, "values": {"sites": {"Cr": {"Vzz_1e21_V_per_m2": -0.95, "asymmetry": 0.64, "isotope": "53Cr", "quadrupole_coupling_size_MHz": 3.46, "highest_NQR_line_MHz": 1.85}, "Ru": {"Vzz_1e21_V_per_m2": 2.02, "asymmetry": 0.0, "isotope": "101Ru", "quadrupole_coupling_size_MHz": 22.5, "highest_NQR_line_MHz": 6.76}, "Ir1": {"Vzz_1e21_V_per_m2": 2.92, "asymmetry": 0.0, "Vzz_axis": "along c", "isotope": "191Ir", "quadrupole_coupling_size_MHz": 57.6, "highest_NQR_line_MHz": 28.8}, "Ir2": {"Vzz_1e21_V_per_m2": 9.35, "asymmetry": 0.0, "Vzz_axis": "along c", "isotope": "191Ir", "quadrupole_coupling_size_MHz": 184, "highest_NQR_line_MHz": 92.2}}}, "ground_state": {"method": "r²SCAN", "program": "dft", "energy_above_hull_meV_per_atom": 53, "magnetic_order": "antiferromagnetic"}, "notes_on_the_results": {"notes": ["By Löwdin's projections in the DFT code, Ir1's d orbitals hold 7.96 electrons, and dxy + dx²−y² − (dxz + dyz)/2 − dz² is −0.08, with z along the axis of Vzz; Ir2's d orbitals hold 7.96 electrons, and dxy + dx²−y² − (dxz + dyz)/2 − dz² is −0.09, with z along the axis of Vzz. These counts move charge from anions to cations, so they compare only between sites with like neighbours, and to about 0.03 electron. A positive imbalance makes Vzz more positive, but uneven p orbitals, which aren't counted, often outweigh it.", "The gradient at Ir1 and Ir2 is less sure than the known error says.", "At Cr and Ru, a coarser mesh of k-points may change the gradient by up to a quarter, or by 0.04 × 10²¹ V/m² where it is small."]}, "run_times": {"this_property": ["r²SCAN single point with electric field gradients (16 atoms, 864 k-points, spin-polarised): 58 s on 16 vCPUs (Intel Xeon).", "r²SCAN single point with electric field gradients on a coarser k-mesh as a check (16 atoms, 392 k-points, spin-polarised): 98 s on 4 vCPUs (Intel Xeon).", "r²SCAN single point (16 atoms, 392 k-points, spin-polarised): 32 s on 16 vCPUs (AMD EPYC).", "Together these used 31 vCPU-minutes."]}}